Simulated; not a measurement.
{"formula": "LiNb3O8", "space_group": "P2_1/c", "property": "relaxed structure and ground state", "method": {"name": "r²SCAN0", "program": "dft", "in_general": "The crystal is relaxed with density functional theory in a plane-wave PAW code, using r²SCAN0, a hybrid of r²SCAN with a quarter of exact exchange, with spin. DFT starts from a learned potential's guess (PET-MAD or PET-OMat) where that lies near the starting structure, and from the starting structure too where the guess goes far. A few collinear magnetic orders are tried wherever a moment survives, and the relaxation keeps the starting symmetry unless such an order lowers it. All this is at 0 K, for perfectly ordered crystals, without zero-point energy, spin–orbit coupling, a Hubbard U or long-range dispersion forces. Here r²SCAN relaxes each crystal first and searches its magnetic orders. r²SCAN0 then relaxes it again on a coarser k-mesh, and its energy is corrected to the usual mesh by the change that r²SCAN shows between the two. In HSE06, where we tested it, that leaves an error of about 2 meV per atom in an insulator, and up to 20 in a metal. Where both functionals give a crystal no moments and a gap of over 0.15 eV, and r²SCAN shows that the coarser mesh displaces its structure, that is corrected in the same way."}, "structure": {"cell": {"a": 7.434, "b": 4.995, "c": 15.233, "beta": 107.41}, "sites": [["Li", "4e", 0.2384, 0.2425, 0.0788], ["Nb", "4e", 0.0185, 0.7414, 0.1648], ["Nb", "4e", 0.2521, 0.7449, 0.4256], ["Nb", "4e", 0.4916, 0.2324, 0.3314], ["O", "4e", -0.0003, 0.0611, 0.0988], ["O", "4e", 0.0853, 0.5851, 0.784], ["O", "4e", 0.148, 0.0653, 0.4506], ["O", "4e", 0.236, 0.5978, 0.1551], ["O", "4e", 0.2788, 0.0823, 0.8452], ["O", "4e", 0.353, 0.6041, 0.5394], ["O", "4e", 0.4148, 0.0669, 0.2181], ["O", "4e", 0.4617, 0.5783, 0.8994]], "relaxed_in": "r²SCAN0", "starting_structure": "a measured one from the Crystallography Open Database", "before_relaxation": {"space_group": "P2_1/c", "cell": {"a": 7.457, "b": 5.033, "c": 15.262, "beta": 107.34}, "sites": [["Li", "4e", 0.2403, 0.2327, 0.0799], ["Nb", "4e", 0.0167, 0.7424, 0.1646], ["Nb", "4e", 0.2508, 0.7451, 0.4249], ["Nb", "4e", 0.4917, 0.2304, 0.3315], ["O", "4e", 0.0005, 0.0598, 0.0989], ["O", "4e", 0.0852, 0.5886, 0.7843], ["O", "4e", 0.1472, 0.0613, 0.4515], ["O", "4e", 0.2354, 0.6, 0.1558], ["O", "4e", 0.2775, 0.0855, 0.8449], ["O", "4e", 0.3551, 0.6077, 0.5389], ["O", "4e", 0.4154, 0.0674, 0.2183], ["O", "4e", 0.4625, 0.5796, 0.8994]]}}, "values": {"volume_Å3_per_atom": 11.24, "density_g_per_cm3": 5.09, "formation_energy_eV_per_atom": -2.9, "band_gap_eV": 5.83, "least_direct_gap_eV": 5.88, "magnetic_order": "none"}, "measured": ["Measured at an unlisted temperature: a = 7.457 Å, b = 5.033 Å, c = 15.262 Å and β = 107.34° (Acta Chemica Scandinavica, 1971; COD 9015591). The relaxed volume is 1.3% smaller. In the measured cell, the relaxed fractional coordinates put every atom within 0.06 Å of its measured place."], "notes_on_the_results": {"notes": ["Relaxed LiNb₃O₈: space group P2_1/c, 48 atoms in the primitive cell, 11.24 Å³ per atom, 5.09 g/cm³", "Neighbours: Li has 6 O at 2.09 to 2.33 Å [LiO₆ octahedron, uneven bonds, angles 76 to 106°]. Nb1 has 6 O (5 at 1.81 to 2.06 and 1 at 2.34 Å) [NbO₆ octahedron, uneven bonds, angles 74 to 106°]. Nb2 and Nb3 have 6 O at 1.81 to 2.30 Å [NbO₆ octahedron, uneven bonds, angles 75 to 107°]. O1, O3, O7 and O8 have 2 Nb at 1.84 to 2.04 Å and 1 Li at 2.09 to 2.33 Å. O2 and O5 have 3 Nb (2 at 1.90 to 2.09 and 1 at 2.30 to 2.34 Å, the nearest two 132 to 134° apart). O4 and O6 have 2 Nb (1 at 1.81 and 1 at 2.08 to 2.13 Å) and 1 Li at 2.09 to 2.12 Å. The shortest Li–Nb distance is 3.20 Å and Nb–Nb 3.23 Å.", "Formation energy: −2.900 eV per atom, from bcc Li (space group Im-3m), bcc Nb (space group Im-3m) and O₂ molecules.", "Magnetism: no moments.", "r²SCAN had relaxed the crystal to 11.48 Å³ per atom.", "Band gap (r²SCAN0): 5.83 eV, indirect, from the zone-boundary point k = (0.5, 0, 0) to a point near k = (0, 0.29, 0). The least direct gap is 5.88 eV, at a point near k = (0, 0.33, 0). On this structure r²SCAN's gap is 3.70 eV, and its least direct gap is 3.74 eV. Here k is in the reciprocal axes of the conventional cell."]}, "run_times": {"this_calculation": ["The learned potential PET-MAD, first guess at the structure, which DFT may not use (48 atoms): 13 s on 4 vCPUs (Intel Xeon).", "r²SCAN single point, 2 runs (48 atoms): 15 s (9 k-points) and 27 s (18 k-points, spin-polarised) on 4 vCPUs (Intel Xeon).", "r²SCAN single point (48 atoms, 80 k-points): 3 s on one H100 GPU.", "r²SCAN single point (48 atoms, 80 k-points): 17 s on 16 vCPUs (AMD EPYC).", "r²SCAN relaxation (48 atoms, 18 k-points, 6 steps): 19 s on 16 vCPUs (Intel Xeon).", "r²SCAN0 relaxation (48 atoms, 9 k-points, 9 steps): 2.2 min on 16 vCPUs (AMD EPYC).", "r²SCAN single point with band energies, 2 runs (48 atoms, 18 k-points): 9 s (bands at 25 k-points) and 39 s (bands at 57 k-points) on 16 vCPUs.", "r²SCAN0 single point with band energies (48 atoms, 12 k-points, bands at 3 k-points): 3.0 min on 16 vCPUs (Intel Xeon).", "Together these used 1.8 vCPU-hours and 3 s of an H100."]}}